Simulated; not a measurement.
{"formula": "LaPtSb", "space_group": "P6_3/mmc", "property": "Mössbauer parameters", "of": {"nucleus": "121Sb"}, "method": {"name": "r²SCAN+rVV10", "program": "dft", "known_error": "In our tests its isomer shifts missed 16 measured ones by 0.5 mm/s on average, and its quadrupole couplings missed 83 measured ones of various elements, three of them Sb's, by 10% in the median."}, "notes": ["The parameters are for atoms at rest. Velocities are for the γ ray of 37.13 keV. The coupling is eQVzz, for the ground level's tabulated quadrupole moment Q of −543 mb (Stone, IAEA, INDC(NDS)-0833, 2021).", "The isomer shift is against InSb, from the density at the nucleus by a straight line that is fitted to the measured shifts of 16 sites. In our tests that line put InSb itself at +0.47 mm/s, and not at zero. How well it ranks similar crystals hasn't been tested.", "Spin–orbit coupling is left out, which can move the gradients at and beside Pt and Sb. In our tests it moved some heavy elements' by next to nothing, and Bi's in Bi₂Se₃ by over half."], "structure": {"cell": {"a": 4.573, "c": 8.338}, "sites": [["La", "2a", 0, 0, 0], ["Pt", "2c", "1/3", "2/3", 0.25], ["Sb", "2d", "1/3", "2/3", 0.75]], "relaxed_in": "r²SCAN+rVV10", "starting_structure": "a calculated one, made by putting other elements into a structure from the Materials Project or the Crystallography Open Database and relaxing it with the learned potential PET-OMat"}, "values": {"sites": {"Sb": {"isomer_shift_mm_per_s": 2.13, "quadrupole_coupling_mm_per_s": 6.36, "Vzz_1e21_V_per_m2": -14.5, "asymmetry": 0, "Vzz_axis": "along c"}}}, "ground_state": {"method": "r²SCAN+rVV10", "program": "dft", "energy_above_hull_meV_per_atom": 0, "magnetic_order": "none"}, "notes_on_the_results": {"notes": ["By Löwdin's projections, Sb's valence shell holds 1.50 s and 3.75 p electrons, of which the p orbital along the axis of Vzz holds 1.37 electrons, and the two across it 1.19 each on average. These counts move charge from anions to cations, so they compare only between sites with like neighbours, and to about 0.03 electron. In our tests an imbalance of under 0.2 electron followed the gradient poorly. In a few test crystals an s electron was worth about −19 mm/s of shift, and a p electron +1."]}, "run_times": {"this_property": ["r²SCAN+rVV10 single point with electric field gradients (6 atoms, 3,240 k-points): 12 s on 16 vCPUs (AMD EPYC).", "r²SCAN+rVV10 single point with electric field gradients (6 atoms, 1,568 k-points): 25 s on 4 vCPUs (AMD EPYC).", "r²SCAN+rVV10 single point (6 atoms, 726 k-points): 20 s on 4 vCPUs (AMD EPYC).", "Together these used 6.2 vCPU-minutes."]}}